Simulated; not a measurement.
{"formula": "GaCrRuO6", "space_group": "P4_2nm", "property": "Bader charges", "method": {"name": "r²SCAN+U (U = 1 eV on Cr), with Bader's analysis of the density", "program": "our DFT code", "known_error": "In our tests on over 100 crystals, our DFT code's and VASP's mean charges of an element differed by 0.01 e in the median, and by about 0.3 e at most, in perchlorates, where our DFT code's match a calculation with all the electrons."}, "notes": ["A Bader charge is not an oxidation state: in a salt it's usually smaller, and in an alloy it also counts how the atoms share the space.", "Our own script averages the atoms' charges, and gives any maximum of the density on a bond between two like atoms of a non-metal or metalloid to those atoms.", "The remaining notes are on the crystal's structure and ground state.", "r²SCAN+U can choose the wrong magnetic order, or give one to a crystal that really has none."], "caution": "The crystal's structure or ground state is in some doubt; see the notes after the results.", "structure": {"cell": {"a": 4.501, "c": 8.895}, "sites": [["Ga", "2a", 0, 0, 0], ["Cr", "2a", 0, 0, 0.3296], ["Ru", "2a", 0, 0, 0.6643], ["O", "4c", 0.1936, 0.1936, 0.4983], ["O", "4c", 0.2014, 0.2014, 0.8298], ["O", "4c", 0.1962, 0.1962, 0.1686]], "relaxed_in": "r²SCAN+U (U = 1 eV on Cr)", "starting_structure": "a calculated one from the Alexandria database"}, "values": {"mean_charges_e": {"Ga": 2.05, "Cr": 2.09, "Ru": 2.21, "O": -1.06}, "mean_basin_volumes_Å3": {"Ga": 6.8, "Cr": 6.9, "Ru": 9.6, "O": 11.1}}, "ground_state": {"method": "r²SCAN+U", "program": "our DFT code", "energy_above_hull_meV_per_atom": 26, "magnetic_order": "antiferromagnetic"}, "notes_on_the_results": {"notes": ["The remaining notes are on the crystal's structure and ground state.", "The crystal has moments on Ru, which has no U, and in our tests on such compounds the gap in r²SCAN+U was typically a third of HSE06's.", "The ground state leaves out spin–orbit coupling, which is strong on Ru, and can change or remove the moments, and with them the order and any gap."]}, "run_times": {"this_property": ["Our DFT code, r²SCAN+U single point with Bader charges (36 atoms, 147 k-points, spin-polarised): 47 s on 16 vCPUs (AMD EPYC)."]}}